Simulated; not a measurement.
{"formula": "Na3PuBr7", "space_group": "Cm", "property": "magnetic ordering temperature, exchange couplings and magnons", "method": {"name": "r²SCAN+U (U = 1 eV on Pu) fit to collinear orders' energies, with a classical Monte Carlo", "program": "The DFT code and UppASD 6.0.2", "known_error": "Our tests had too few crystals with such spins to give its error."}, "notes": ["These values belong to the calculated collinear order, which may well not be the real one, and another order would have others.", "The couplings are from the energies of collinear orders, with the relaxed crystal held. 10 runs were made, in cells of up to 22 atoms. The k-meshes have 24 to 32 points.", "The Curie–Weiss temperature is much rougher than an ordering temperature, and can have the wrong sign where couplings compete.", "With the same couplings, quantum spins S would have mean-field and Curie–Weiss temperatures (S + 1)/S times as large as these classical ones.", "With a U the couplings and magnons may still be too strong. Classical spins order too low, which can hide that in the temperature.", "The remaining notes are on the crystal's structure and ground state.", "r²SCAN+U can choose the wrong magnetic order, or give one to a crystal that really has none."], "caution": "Some of these results are doubtful; see the notes after them.", "values": {"neel_temperature_K": null}, "structure": {"cell": {"a": 11.351, "b": 9.918, "c": 7.368, "beta": 108.36}, "sites": [["Na", "2a", 0, 0, 0], ["Na", "4b", 0.0851, 0.2767, 0.653], ["Pu", "2a", 0.5903, 0, 0.1678], ["Br", "2a", 0.0915, 0, 0.6939], ["Br", "2a", 0.4469, 0, 0.4098], ["Br", "2a", 0.7268, 0, 0.9054], ["Br", "4b", 0.2364, 0.3055, 0.3924], ["Br", "4b", 0.4439, 0.197, 0.9341]], "relaxed_in": "r²SCAN+U (U = 1 eV on Pu)", "starting_structure": "a calculated one from the Alexandria database"}, "ground_state": {"method": "r²SCAN+U", "program": "dft", "energy_above_hull_meV_per_atom": 65, "magnetic_order": "antiferromagnetic", "kind_of_order_is_decided_in_this_method": false}, "notes_on_the_results": {"notes": ["Because of the f moments of Pu, none of the figures below is given as a value.", "They are fitted to E = −Σ J e·e over pairs of unit vectors, so a positive J favours parallel spins. There are 3 couplings, out to 9.2 Å, which take in those of longer bonds. The fit misses the energies by 0.00 meV per spin, where those energies span 0.92 meV per spin. The spins are Pu 4.0 μB, by the orders' net moments. Spin–orbit coupling is left out, and the functional describes the f moments of Pu badly, so what follows may be far from the truth.", "The chief couplings in meV, each with the first atom's number of such neighbours and how their spins lie: Pu–Pu +0.07 (2 at 7.37 Å, opposed), −0.17 (4 at 7.54 Å, opposed), +0.05 (4 at 9.21 Å, parallel).", "All of one atom's couplings add up to: Pu +0.78 meV. In such a sum each counts as positive where it favours this order. In the model, parallel spins lie 0.57 meV per spin above this order, with the structure held.", "In the model this order is stable against every small turn, so no spiral, canting or other order lies lower.", "In a classical Monte Carlo (UppASD) it orders at 2.0 K, against 3.0 K in mean field. The order's stiffness depends on distant couplings, which stand in for all longer ones, so the Monte Carlo's figure is rough. The Curie–Weiss temperature is −1.3 K for these classical spins.", "Magnons, by UppASD's linear spin-wave theory without anisotropy: their band is 0.50 meV wide, and long waves travel at 0.29 km/s in the fastest direction and 0.08 in the slowest. But the long waves depend too much on distant couplings for that to be given as a value.", "The remaining notes are on the crystal's structure and ground state.", "The ground state's moments on plutonium are the spins alone, without the orbital moments that spin–orbit coupling brings. The real moments on plutonium, and their order, may be quite different, or they may vanish.", "The magnetic order is undecided, since the lowest states are too close to rank with confidence. The spins lie 7.4 Å or more apart and hardly couple, so they would be paramagnetic at all but the lowest temperatures."]}, "run_times": {"this_property": ["r²SCAN+U single point, 10 runs (22 atoms, spin-polarised): from 36 s (24 k-points) to 5.3 min (32 k-points) on 16 vCPUs (Intel Xeon), summing to 19 min.", "UppASD, classical Heisenberg Monte Carlo temperature scan with the model's ground state and spin waves (2 spins and 10 couplings per cell, supercells of some thousands of spins): 25 s on 16 vCPUs (AMD EPYC).", "Together these used 5.2 vCPU-hours."]}}